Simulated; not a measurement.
{"formula": "Cu2CdSnSe2S2", "space_group": "C2", "property": "Mössbauer parameters", "of": {"nucleus": "119Sn"}, "method": {"name": "r²SCAN", "program": "dft", "known_error": "In our tests its isomer shifts missed 27 measured ones by 0.12 mm/s on average, and its splittings were typically a quarter off, and too large for tin(II)."}, "notes": ["The parameters are for atoms at rest. Velocities are for the γ ray of 23.87 keV. The splitting has the sign of eQVzz, for the excited level's tabulated quadrupole moment Q of −132 mb (Stone, IAEA, INDC(NDS)-0833, 2021).", "The isomer shift is against CaSnO₃ or SnO₂, from the density at the nucleus by a straight line that is fitted to the measured shifts of 27 sites. How well it ranks similar crystals hasn't been tested.", "Spin–orbit coupling is left out, which can move the gradients at and beside Sn. In our tests it moved some heavy elements' by next to nothing, and Bi's in Bi₂Se₃ by over half.", "The remaining notes are on the crystal's structure and ground state.", "r²SCAN puts Cu's and Ag's filled d levels too high, so such a compound's gap is typically 0.6 to 1.1 eV too narrow, and can close."], "structure": {"cell": {"a": 12.514, "b": 5.706, "c": 5.722, "beta": 116.73}, "sites": [["Cu", "4c", 0.2497, 0, 0.7203], ["Cd", "2a", 0, 0.992, 0], ["Sn", "2b", 0, 0.5105, 0.5], ["Se", "4c", 0.143, 0.2598, 0.8858], ["S", "4c", 0.1374, 0.7453, 0.3945]], "relaxed_in": "r²SCAN", "starting_structure": "a calculated one from the Open Quantum Materials Database"}, "values": {"sites": {"Sn": {"isomer_shift_mm_per_s": 1.77, "quadrupole_splitting_mm_per_s": 0.16, "Vzz_1e21_V_per_m2": -1.96, "asymmetry": 0.13, "Vzz_axis": "at 72° to its shortest bond (to S)"}}}, "ground_state": {"method": "r²SCAN", "program": "dft", "energy_above_hull_meV_per_atom": 16, "magnetic_order": "none"}, "notes_on_the_results": {"notes": ["By Löwdin's projections, Sn's valence shell holds 1.30 s and 2.00 p electrons, of which the p orbital along the axis of Vzz holds 0.67 electrons, and the two across it 0.66 each on average. These counts move charge from anions to cations, so they compare only between sites with like neighbours, and to about 0.03 electron. In our tests an imbalance of under 0.2 electron followed the gradient poorly. In a few test crystals an s electron was worth about +3.6 mm/s of shift, and a p electron −0.4."]}, "run_times": {"this_property": ["r²SCAN single point with electric field gradients (8 atoms, 200 k-points): 24 s on 4 vCPUs (AMD EPYC).", "r²SCAN single point (8 atoms, 200 k-points): 32 s on 4 vCPUs (AMD EPYC).", "Together these used 3.7 vCPU-minutes."]}}